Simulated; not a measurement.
{"formula": "HgGa4Sb4Te", "space_group": "R3m", "property": "point defect", "of": {"defect": "N on Te's site"}, "method": {"name": "HSE06 supercell at one k-point, with the atoms held where r²SCAN+rVV10 left them after a search in PBEsol, and corrected for its size", "program": "VASP 6.6.1, with our DFT code for the band gap and the permittivities, and pydefect 0.10.1 for the correction"}, "notes": ["Only the nearest neighbours are listed, so longer bonds may be left out.", "A shallow level's depth isn't the hybrid's own, since the model takes its mass and permittivity from the study in r²SCAN.", "The remaining notes are on the crystal's structure and ground state.", "Without spin–orbit coupling, a narrow gap in r²SCAN+rVV10 of a compound of Sb, Te, Hg or Tl can be too wide as well as too narrow.", "With spin–orbit coupling a gap in r²SCAN+rVV10 is usually too narrow, so it needn't be nearer the real one than the gap without."], "caution": "Some of these results are doubtful; see the notes after them.", "values": {"host_band_gap_eV": 0.57, "stable_charges": [0, -1], "transition_levels": [{"charges": "0/-1", "above_valence_band_eV": 0.02, "below_conduction_band_eV": 0.55, "kind": "shallow acceptor"}]}, "structure": {"cell": {"a": 4.352, "c": 54.059}, "sites": [["Hg", "3a", 0, 0, 0], ["Ga", "3a", 0, 0, 0.196], ["Ga", "3a", 0, 0, 0.3993], ["Ga", "3a", 0, 0, 0.594], ["Ga", "3a", 0, 0, 0.7976], ["Sb", "3a", 0, 0, 0.0502], ["Sb", "3a", 0, 0, 0.245], ["Sb", "3a", 0, 0, 0.4483], ["Sb", "3a", 0, 0, 0.8466], ["Te", "3a", 0, 0, 0.6425]], "relaxed_in": "r²SCAN+rVV10", "starting_structure": "a calculated one, made by putting other elements into a structure from the Materials Project or the Crystallography Open Database and relaxing it with the learned potential PET-OMat"}, "ground_state": {"method": "r²SCAN+rVV10", "program": "our DFT code", "energy_above_hull_meV_per_atom": 15, "magnetic_order": "none"}, "notes_on_the_results": {"notes": ["Charges from +1 to −1 were calculated, in a supercell of 70 atoms whose images lie 11.5 Å apart. There, at one mean-value k-point, away from Γ, VASP relaxed ten defect structures with PBEsol, and then, with r²SCAN+rVV10, the best at each charge that the defect held. A relaxation stops, often at its first step in the second functional, once it is predicted to gain under 4 meV more in the first or 8 meV in the second, and that gain is counted. One that runs out of steps may have up to 50 meV left. The size correction (after Kumagai and Oba) uses a static permittivity of 15.3 to 15.4 by axis, from our DFT code's perturbation theory with r²SCAN. That functional gives this crystal a direct gap of only 0.22 eV, so the permittivity is a rough one, from a coarse k-mesh that avoids the points of high symmetry.", "VASP then ran HSE06 on two of the defect's structures and on the perfect cell, with the atoms held. Those are the states that were stable in r²SCAN or might become so, and the hybrid hasn't tested any other charge. The valence-band top is the perfect cell's highest level, moved by r²SCAN's step from its k-point to the true top, and the gap of 0.6 eV is HSE06's by our DFT code. Spin–orbit coupling is left out, and may narrow that gap by up to a few tenths of an eV.", "As the Fermi level rises through the gap, the defect's charge goes from 0 to −1. (0/−1) is shallow: no deeper state of its hole was found, and a hydrogen-like model with a calculated band mass of 0.36 free-electron masses binds it by roughly 0.021 eV. No positive state was found to be stable in the gap.", "Counting from the valence-band top, the study from r²SCAN+rVV10's energies, in the same gap, has (0/−1) shallow, about 0.021 eV from the valence-band top by a hydrogen-like model.", "At a charge of −1, it has 1 Ga at 1.92 Å and 3 Hg at 2.27 Å, where Te had 1 Ga at 2.62 Å and 3 Hg at 2.83 Å.", "In HSE06 some of the charge is in a band at a charge of 0, so that state is left out.", "These further numbers aren't settled. A state at a charge of 0 isn't counted, since some of the charge is in a band. If it is counted, then by HSE06's own states, at 0 and −1, (0/−1) lies 0.08 eV inside the valence band. The energy of so spread a hole depends on the cell. At its one k-point, the perfect crystal's highest filled level lies 0.22 eV below the valence-band top, and the hole gains up to 0.06 eV by exchange with itself."], "on_the_method": {"known_error": "Only two deep acceptors' levels were checked, which were 0.06 and 0.13 eV deeper than measured."}}, "run_times": {"this_property": ["Our DFT code, r²SCAN single point, 2 runs (10 atoms): 8 s (49 k-points) and 14 s (169 k-points) on 4 vCPUs (AMD EPYC).", "Our DFT code, r²SCAN single point with band energies, 3 runs (10 atoms, 100 k-points): from 12 s (bands at 3 k-points) to 18 s (bands at 55 k-points) on 4 vCPUs (AMD EPYC), summing to 47 s.", "Our DFT code, HSE06 single point with band energies, 2 runs (10 atoms, 64 k-points, bands at 3 k-points): 2.3 to 2.4 min each on 16 vCPUs (AMD EPYC).", "Our DFT code, r²SCAN single point with band energies (10 atoms, 100 k-points, bands at 4 k-points): 12 s on 4 vCPUs (Intel Xeon 6975P-C).", "Our DFT code, r²SCAN DFPT permittivity and Born charges with their ground state (10 atoms, 25 k-points): 5.8 min on 4 vCPUs (AMD EPYC 9R45).", "Our DFT code, r²SCAN DFPT Γ-point phonons with their ground state (10 atoms, 25 k-points): 52 min on 4 vCPUs (Intel Xeon 6975P-C).", "pydefect, finite-size charge corrections, 10 runs: 2 s each on 4 vCPUs, summing to 20 s.", "Its runs, timed or not, include those on the perfect crystal, and the semilocal search for the defect's structures."]}}